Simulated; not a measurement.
{"formula": "Sr2InSe4", "space_group": "P-1", "property": "relaxed structure and formation energy", "method": {"name": "r²SCAN+rVV10", "program": "dft"}, "notes": ["The hull is built from a list of measured and predicted phases of these elements, in the same method. Most of those were relaxed by a learned potential and then loosely by DFT, which in a few left the potential's cell as it was.", "A label such as Sr1 counts that element's sites, in the structure's order.", "The formation energy is relative to fcc Sr (ferromagnetic in r²SCAN+rVV10, unlike the real metal; the moments lower that metal by about 8 meV per Sr atom), fcc In and trigonal Se.", "Our list of phases has no other structure of this formula, so none was compared.", "The gap in r²SCAN+rVV10 is typically 20 to 30% too narrow, by our tests."], "structure": {"cell": {"a": 6.192, "b": 10.099, "c": 13.153, "alpha": 104.54, "beta": 90.32, "gamma": 90.75}, "sites": [["Sr", "2i", 0.2405, 0.0825, 0.3712], ["Sr", "2i", 0.2538, 0.6222, 0.4786], ["Sr", "2i", 0.2555, 0.4353, 0.1103], ["Sr", "2i", 0.2587, 0.8866, 0.8473], ["In", "2i", 0.1583, 0.8027, 0.105], ["In", "2i", 0.323, 0.2079, 0.698], ["Se", "2i", 0.0567, 0.3605, 0.31], ["Se", "2i", 0.2629, 0.2121, 0.8918], ["Se", "2i", 0.2422, 0.3311, 0.5583], ["Se", "2i", 0.2437, 0.0514, 0.1146], ["Se", "2i", 0.2449, 0.616, 0.9414], ["Se", "2i", 0.2596, 0.9477, 0.609], ["Se", "2i", 0.2513, 0.7466, 0.2824], ["Se", "2i", 0.4445, 0.3608, 0.3083]], "relaxed_in": "r²SCAN+rVV10", "before_relaxation": {"source": "a guess, made by putting other elements into a known structure and scaling its cell", "space_group": "P-1", "cell": {"a": 6.317, "b": 10.144, "c": 13.202, "alpha": 104.24, "beta": 90.41, "gamma": 91.05}, "sites": [["Sr", "2i", 0.2377, 0.0781, 0.3817], ["Sr", "2i", 0.2542, 0.6217, 0.4776], ["Sr", "2i", 0.2558, 0.4248, 0.1079], ["Sr", "2i", 0.2589, 0.8923, 0.8492], ["In", "2i", 0.1688, 0.8032, 0.1112], ["In", "2i", 0.3207, 0.2077, 0.6967], ["Se", "2i", 0.078, 0.3481, 0.3126], ["Se", "2i", 0.2308, 0.2208, 0.88], ["Se", "2i", 0.2391, 0.3372, 0.5706], ["Se", "2i", 0.2444, 0.0406, 0.1133], ["Se", "2i", 0.2481, 0.6313, 0.9514], ["Se", "2i", 0.2643, 0.9585, 0.6068], ["Se", "2i", 0.2789, 0.7442, 0.2767], ["Se", "2i", 0.4174, 0.3475, 0.3132]]}}, "values": {"formation_energy_eV_per_atom": -1.578, "energy_above_hull_meV_per_atom": 48, "cohesive_energy_eV_per_atom": 4.06, "band_gap_eV": 1.19, "gap_is_direct": true, "least_direct_gap_eV": 1.19, "density_g_per_cm3": 5.06, "volume_Å3_per_atom": 28.43, "magnetic_order": "none", "dimensions_of_bonding": 3, "is_polar": false, "nearest_neighbours_Å": {"Se–Se": 2.4, "In–Se": 2.52, "Sr–Se": 3.04}, "neighbours": {"Sr1 and Sr4": "8 Se at 3.04 to 3.71 Å", "Sr2": "9 Se at 3.14 to 3.36 Å", "Sr3": "8 Se (7 at 3.11 to 3.38 and 1 at 3.89 Å) and 1 In at 3.78 Å [1 more Se at 4.62 Å]", "In1 and In2": "4 Se at 2.52 to 2.67 Å [InSe₄, with angles of 95 to 144°]", "Se1 and Se8": "1 Se at 2.40 Å and 5 Sr at 3.11 to 3.40 Å", "Se2": "2 In at 2.57 and 2.61 Å (100° apart) and 2 Sr at 3.18 and 3.19 Å", "Se3 and Se5": "1 In at 2.52 to 2.55 Å and 4 Sr at 3.04 to 3.36 Å", "Se4 and Se6": "1 In at 2.53 to 2.62 Å and 5 Sr at 3.13 to 3.89 Å", "Se7": "2 In at 2.60 and 2.67 Å (103° apart) and 3 Sr (1 at 3.14, 1 at 3.30 and 1 at 3.38 Å)"}, "shortest_distances_of_other_pairs_Å": {"Sr–In": 3.75, "In–In": 3.98}, "lowest_mixture_of_other_formulas": [{"formula": "SrIn2Se4", "space_group": "Fddd", "share_of_atoms": 0.5, "formation_energy_eV_per_atom": -1.206, "structure_is_from": "the Materials Project"}, {"formula": "SrSe", "space_group": "Fm-3m", "share_of_atoms": 0.429, "formation_energy_eV_per_atom": -2.388, "structure_is_from": "the Materials Project"}, {"formula": "Se", "share_of_atoms": 0.071}], "energy_above_that_mixture_meV_per_atom": 48}, "notes_on_the_results": {"notes": ["DFT reaches this structure both by itself and after a learned potential has taken the relaxation's first steps. No distortion of lower symmetry was looked for, except any that an order of spins or orbitals brings, so the crystal may be unstable against one.", "Through its 8 to 9 Se, each Sr shares faces with 4 to 7 Sr, edges with 1 to 3 Sr and 1 to 3 In, and corners with 5 to 7 Sr and 1 to 4 In. Through its 4 Se, In1 shares edges with 5 Sr, and corners with 4 Sr and 2 In (In–Se–In 100 to 103°). Through its 4 Se, In2 shares edges with 4 Sr, and corners with 6 Sr and 2 In (In–Se–In 100 to 103°).", "No moments survive from a start with parallel spins.", "The band gap is direct, at the zone-boundary point k = (0.5, 0, 0). The valence bands are as high at the zone-boundary point k = (0.5, 0, −0.5), to within 0.01 eV. Here k is in the reciprocal axes of the conventional cell."], "on_the_method": {"known_error": "On compounds with a large volume per atom in our tests, it missed measured formation enthalpies by 0.06 eV per atom and volumes by 1.7% on average. Its competing phases and elements may have used any of our builds. Put on one zero, their energies agreed within 0.13 meV per atom in nine of ten, but about one magnetic run in fifty ended in another state."}}, "run_times": {"relaxation_and_ground_state": ["The learned potential PET-MAD, first guess at the structure, which DFT may not use (28 atoms): 19 s on 4 vCPUs (AMD EPYC).", "r²SCAN+rVV10 single point, 3 runs (28 atoms): from 14 s (12 k-points, spin-polarised) to 40 s (60 k-points) on 16 vCPUs, summing to 78 s.", "r²SCAN+rVV10 relaxation, 2 runs (28 atoms, 6 steps): 22 s (8 k-points) and 36 s (12 k-points) on 16 vCPUs (Intel Xeon).", "r²SCAN+rVV10 single point with band energies, 2 runs (28 atoms, 12 k-points): 35 s (bands at 68 k-points) and 78 s (bands at 52 k-points) on 16 vCPUs.", "Together these used 68 vCPU-minutes."]}}